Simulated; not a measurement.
{"formula": "Zr2Pt9Ag", "space_group": "P4/mmm", "property": "plasma frequency and Fermi velocity", "method": {"name": "r²SCAN", "program": "The DFT code and BoltzTraP2 26.3.1", "known_error": "In our tests on 28 metals, its plasma frequencies missed the measured ones by 13% in the median and were mostly too high, most of all in the magnets Fe and FeSn, at 1.7 and 2.6 times the measured."}, "notes": ["BoltzTraP2 interpolated the bands from 1734 irreducible k-points. The sums over the Fermi surface are at 300 K, without spin–orbit coupling. The plasma frequency is Drude's, unscreened. All electrons are taken to have one mean free path λ, which isn't calculated. Correlations that make electrons heavier are left out."], "values": {"plasma_frequency_eV": 4.31, "rms_fermi_velocity_1e5_m_per_s": 4.06, "resistivity_times_mean_free_path_1e-16_ohm_m2": 11.9, "lowest_plasma_frequency_eV": 3.69, "highest_plasma_frequency_eV": 4.58, "resistivity_times_mean_free_path_along_best_axis_1e-16_ohm_m2": 10.6, "resistivity_times_mean_free_path_along_worst_axis_1e-16_ohm_m2": 15.9}, "structure": {"cell": {"a": 4.009, "c": 11.996}, "sites": [["Zr", "2g", 0, 0, 0.3275], ["Pt", "1c", 0.5, 0.5, 0], ["Pt", "2e", 0, 0.5, 0.5], ["Pt", "2h", 0.5, 0.5, 0.3343], ["Pt", "4i", 0, 0.5, 0.1681], ["Ag", "1a", 0, 0, 0]], "relaxed_in": "r²SCAN", "starting_structure": "a calculated one from the Alexandria database"}, "ground_state": {"method": "r²SCAN", "program": "dft", "energy_above_hull_meV_per_atom": 8, "magnetic_order": "none"}, "notes_on_the_results": {"notes": ["The plasma frequency is 4.58 eV in the ab plane and 3.69 along c, with a root mean square of 4.31. On their own k-mesh, these sums have 0.69 states per eV and atom at the Fermi level.", "The resistivity times λ is 10.6 × 10⁻¹⁶ Ω m² in the ab plane and 15.9 along c, with a harmonic mean of 11.9."]}, "run_times": {"this_property": ["r²SCAN single point with band energies (12 atoms, 256 k-points, bands at 50 k-points): 26 s on 4 vCPUs (Intel Xeon).", "r²SCAN single point with band energies, 9 runs (12 atoms, 256 k-points): from 10 s (bands at 270 k-points) to 51 s (bands at 320 k-points) on 16 vCPUs, summing to 5.1 min.", "BoltzTraP2, band interpolation and Boltzmann transport, 5 runs (12 atoms): from 4 s (8 bands, 50 irreducible k-points) to 25 s (9 bands, 1,734 irreducible k-points) on 4 vCPUs (Intel Xeon), summing to 46 s.", "Together these used 87 vCPU-minutes."]}}